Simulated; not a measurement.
{"formula": "TlCrTe2", "space_group": "P-3m1", "property": "band gap", "method": {"name": "HSE06, without phonons or spin–orbit coupling", "program": "dft", "known_error": "In our tests HSE06 left no gap in two magnets that are measured to have one of about 1 eV or more."}, "notes": ["The calculation keeps the crystal's symmetry, so it could miss a gap that needs orbitals or charges to order, or atoms to pair.", "The remaining notes are on the crystal's structure and ground state.", "r²SCAN+rVV10 can give a metal moments that are too large, or that the real one lacks, and can choose the wrong order."], "caution": "The crystal's structure or ground state is in some doubt; see the notes after the results.", "values": {"band_gap_eV": 0.0}, "structure": {"cell": {"a": 4.078, "c": 7.891}, "sites": [["Tl", "1a", 0, 0, 0], ["Cr", "1b", 0, 0, 0.5], ["Te", "2d", "1/3", "2/3", 0.3153]], "relaxed_in": "r²SCAN+rVV10", "starting_structure": "a calculated one from the Materials Project"}, "ground_state": {"method": "r²SCAN+rVV10", "program": "dft", "energy_above_hull_meV_per_atom": 0, "band_gap_eV": 0.0, "band_gap_with_spin_orbit_eV": 0.0, "magnetic_order": "antiferromagnetic", "kind_of_order_is_decided_in_this_method": false}, "notes_on_the_results": {"notes": ["The remaining notes are on the crystal's structure and ground state.", "The magnetic order is undecided, since the lowest states are too close to rank with confidence."]}, "run_times": {"this_property": ["HSE06 single point with band energies, 2 runs (16 atoms, 49 k-points, bands at 6 k-points, spin-polarised): 5.7 to 6.9 min each on 32 vCPUs (AMD EPYC).", "PBEsol+U single point, 6 runs (16 atoms, 16 k-points, spin-polarised): 10 to 15 s each on 4 vCPUs (AMD EPYC), summing to 79 s.", "PBEsol+U search for the lowest filling of the orbitals (16 atoms, 16 k-points, spin-polarised, light settings): 28 s on 4 vCPUs (AMD EPYC).", "Together these used 6.8 vCPU-hours."]}}